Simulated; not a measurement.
{"formula": "HfSeS", "space_group": "P2_1/m", "property": "orbital make-up of the electronic states", "method": {"name": "r²SCAN+rVV10, with Löwdin's projections of the states", "program": "our DFT code", "known_error": "In our tests on 61 crystals, our DFT code and VASP agreed within 0.05 eV on a centre and 1 point on a share nine times in ten, but another choice of orbitals often changes a share by 10 to 60% of itself, and typically moves a centre by 0.1 eV, or by 0.3 for an early metal's d and 0.7 for a metal's p."}, "notes": ["Our DFT code projects the states on free atoms' orbitals, made orthogonal by Löwdin's method, and our own script averages over energy, so counts and shares are approximate.", "A shell's centre is the mean energy of the middle 80% of its filled states, over all its element's atoms, and its marks are the means around their 10% and 90% points. Its count includes its share of the bonds, so a formally empty shell has one too.", "Energies are from the valence-band top, and states are counted down to −17 eV. A shell may have gaps between its marks, so its centre is a mean and needn't be a level. Weight in a distant band can pull a mark far out, and the centre too.", "The shares of the highest filled and the lowest empty state are means over any states that are degenerate with them. Those within 0.3 eV can differ, since a flatter band nearby can outweigh that state.", "The rest of the states lies in shells that aren't named, such as most elements' outer s, or in no orbital, as between the atoms. Most metals' empty p shells aren't projected on, so their neighbours' counts and shares take in part of that weight.", "These states are calculated without spin–orbit coupling, which would split Hf 5d and Se 4p.", "The remaining notes are on the crystal's structure and ground state.", "With spin–orbit coupling a gap in r²SCAN+rVV10 is usually too narrow, so it needn't be nearer the real one than the gap without."], "caution": "The crystal's structure or ground state is in some doubt; see the notes after the results.", "structure": {"cell": {"a": 6.388, "b": 3.691, "c": 6.099, "beta": 90.73}, "sites": [["Hf", "2e", 0.2452, 0.25, 0.0035], ["Se", "2e", 0.5867, 0.25, 0.2583], ["S", "2e", 0.9137, 0.25, 0.7671]], "relaxed_in": "r²SCAN+rVV10", "starting_structure": "a calculated one from the Alexandria database"}, "values": {"filled_shells": {"Hf 5d": {"electrons_per_atom": 2.6, "centre_eV": null, "lower_mark_eV": null, "upper_mark_eV": -1.6}, "Se 4p": {"electrons_per_atom": 4.5, "centre_eV": -2.31, "lower_mark_eV": -4.2, "upper_mark_eV": -0.9}, "S 3p": {"electrons_per_atom": 4.6, "centre_eV": -2.92, "lower_mark_eV": -4.5, "upper_mark_eV": -1.1}}, "shares_within_0.3_eV_of_the_valence_band_top_percent": {"Se 4p": 59, "S 3p": 35, "Hf 5d": 4, "the rest": 2}, "shares_within_0.3_eV_of_the_conduction_band_bottom_percent": {"Hf 5d": 73, "S 3p": 10, "Se 4p": 8, "the rest": 8}, "shares_of_the_highest_filled_state_percent": {"Se 4p": 63, "S 3p": 33, "Hf 5d": 2, "the rest": 2}, "shares_of_the_lowest_empty_state_percent": {"Hf 5d": 76, "Se 4p": 8, "S 3p": 8, "the rest": 7}}, "ground_state": {"method": "r²SCAN+rVV10", "program": "our DFT code", "energy_above_hull_meV_per_atom": 2, "magnetic_order": "none"}, "notes_on_the_results": {"notes": ["Part of Hf 5d lies far down, among the s bands, which pull its lower mark down to −11.3 eV, and can pull its centre too, which comes out at −3.81 eV, so neither is given as a value.", "The remaining notes are on the crystal's structure and ground state.", "At its size, the gap in r²SCAN+rVV10 is typically 20 to 40% too narrow, by our tests, and can be under half the real one."]}, "run_times": {"this_property": ["Our DFT code, r²SCAN+rVV10 single point with density of states (6 atoms, 112 k-points, 1,215-point k-mesh for the density of states): 30 s on 16 vCPUs (AMD EPYC)."]}}